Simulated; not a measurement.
{"kind": "the pinning of a ferroelectric domain wall by a point defect", "material": "Hf₀.₅Zr₀.₅O₂ (ordered, in planes that alternate along c)", "phase": "the polar orthorhombic phase (Pca2₁), with its long axis a, its polar and spacer layers of oxygen stacked along b, and its polar axis c. Its non-polar parent is taken as the cubic fluorite", "condition": "on its own relaxed lattice", "wall": "180° wall on (110), with the tetragonal pattern reversed and the polar layers in register", "domains": "B is A under the operation (a,b,−c) about a cation's site of the cubic fluorite. The tetragonal pattern is the oxygen columns' alternating shift along a.", "route": "As the wall moves, the threefold oxygens pass through the cations' plane, into the next tetrahedron along c.", "defect": "Hf in place of Zr, neutral", "site": "at (0, 0.5, 0.5) of the non-polar parent's cell", "method": "Plane-wave PAW DFT at 0 K, with no applied field and no zero-point energy, in our DFT code, whose builds are named with the runs below. The main method is r²SCAN+rVV10, on whose forces the structures were relaxed. The periodic cell has 216 sites and two walls, and is 33 Å long. Its vectors are held at the clean cell's, midway through a step. The defect repeats every 8.9 Å along the wall, one to 74 Å², and every energy is for that area. One wall was put at 4 places, 3.6 Å apart. At each, the defect began on its own site, wherever the switching had carried that, and its diffusion wasn't searched. Deep in a domain the defect lies 10.0 Å or more from either wall. Each time DFT relaxed it, the learned potential PET-MAD then relaxed 11 shaken copies, and DFT tried the lowest other forms that it found, and those from the wall's other places, if any. PET-MAD also relaxed up to 12 starts each time with one nearby oxygen moved by about 1 Å. DFT tried up to three low forms from those, and any like forms from the other places, short of a hop, which lowered none of the structures. A wall's stated distance leaves out any slide or lean of under a fifth of a step. At its lowest place, the host's moves and any empty site count from a clean cell whose wall lies only about there, which can shift them by 0.1 Å or more. A climbing elastic band joins each place to the next. It began on the clean wall's path, and on another too where PET-MAD found a lower one from other orders of the moving rows. The values in r²SCAN, PBEsol, LDA and HSE06 are single points on the main method's structures, stretched to each one's own lattice, which tend to agree better than separate relaxations would. Our DFT code's energies are on a shifted 2×2×1 k-mesh, at a cutoff of 540 eV (510 in HSE06). Its search for lower electronic states was on for each of those points, which were closed shells, without spin.", "numerical_checks": "For 55 cases in AlN, GaN and ZnO, a cell of 1.5 or 2 times the area, with longer columns, changed 54 bindings by 0.012 eV on average (7% of their mean size, and 0.15 eV at most, though some under 0.04 eV rose by half or more), and one by 0.22 eV, or 46% (GaN's N vacancy with a charge of +3, which took another form in the wider cell). But the barrier through the defect, less the clean wall's, fell in 46 of the 47 that have one, on average by about 100% of its mean size, and in nine enough to change its sign. For three defects in PbTiO₃, at 2.25 times the area, those two changes were 27% and 87%. For six at HfO₂'s Pbca wall, at twice the area, they were 7% and 104%, and for a charged vacancy the second changed sign. At another of HfO₂'s (010) walls three bindings fell by 8 to 38%, most for a charged vacancy that had held the wall partway through a step. So barriers, and such bindings, hold only for the cell that is named. Other walls of fluorites, and the niobates, hadn't been compared so. In 16 cases VASP's bindings on the same structures differed by 4% on average. Three times as many shaken copies changed none of 15 defects in AlN, HfO₂ and PbTiO₃ by over 1 meV, but shakes can miss a lower form altogether. Only fluorites can have had such starts, and the method says if they did. ", "series": ["The 180° wall on (110), with the tetragonal pattern reversed and the polar layers in register, moving so that the threefold oxygens pass through the cations' plane, into the next tetrahedron along c, in Hf₀.₅Zr₀.₅O₂ (ordered, in planes that alternate along c), on its own relaxed lattice, with a defect at (0, 0.5, 0.5) of the non-polar parent's cell, in a supercell of 216 sites, changing the defect", "The 180° wall on (110), with the tetragonal pattern reversed and the polar layers in register, moving so that the threefold oxygens pass through the cations' plane, into the next tetrahedron along c, with Hf in place of a cation, neutral, at (0, 0.5, 0.5) of the non-polar parent's cell, in a supercell of 216 sites, changing the crystal"], "lab_check": "No measured wall energy, barrier or binding energy was found for HfO₂ or ZrO₂, so these values are unchecked. Of the first twelve 180° walls calculated in Hf₀.₅Zr₀.₅O₂, the main method's lowest is the one that is locally Pbca, which is the one that has been imaged (PMC8814215). That is a weak test, since earlier calculations agree. A preprint's line scans find more La at two of HfO₂'s walls than in the domains (arXiv:2603.15041), and our mark, set beforehand, was that La paired with a vacancy binds by over 0.05 eV at more than half of the walls. It does so at four of the six that were calculated, one of them by only 0.07 eV, and the other two give no binding, since the vacancy hops. That too is weak, as it tests only a sign, and our rule for telling a hop was settled after those runs.", "doubts": ["Some of these results are doubtful; see the notes after them."], "frame": "The wall lies in the xy plane, with the domain A above it and B below, and a step moves it upwards, so that B grows. From the non-polar parent, A's cations are shifted against its anions towards +x, and B's towards −x, and at a 90° wall both towards +z as well. A row is a line of atoms along x.", "meanings": "The binding energy is how far the lowest of the wall's places lies below the defect deep in the domain that it prefers. It's about zero or negative for a defect that repels the wall. The highest climb is the largest rise from any place to a later one as the wall passes, where steps beyond those calculated are taken to have the clean barrier.", "binding_energy_eV": {"r²SCAN+rVV10": 0.006, "r²SCAN": 0.007, "PBEsol": 0.005, "LDA": 0.006, "HSE06": 0.006}, "energy_deep_in_B_less_that_deep_in_A_eV": {"r²SCAN+rVV10": -0.001, "r²SCAN": -0.001, "PBEsol": 0.0, "LDA": 0.0, "HSE06": -0.002}, "clean_wall's_barrier_eV": {"r²SCAN+rVV10": 0.245, "r²SCAN": 0.262, "PBEsol": 0.256, "LDA": 0.257, "HSE06": 0.283}, "barrier_of_the_step_through_the_defect_upwards_and_downwards_eV": {"r²SCAN+rVV10": [0.269, 0.269], "r²SCAN": [0.283, 0.284], "PBEsol": [0.276, 0.276], "LDA": [0.279, 0.279], "HSE06": [0.299, 0.302]}, "highest_climb_to_pass_the_defect_upwards_and_downwards_eV": {"r²SCAN+rVV10": [0.269, 0.269], "r²SCAN": [0.283, 0.284], "PBEsol": [0.276, 0.276], "LDA": [0.279, 0.279], "HSE06": [0.299, 0.302]}, "agreement": "Every method puts the defect's binding energy to the wall within 0.02 of zero. The methods agree on the sign of the barrier of the step through the defect, as the mean of its two directions, less the clean wall's, and span 29% of the largest value. The methods agree on the sign of the highest climb to pass the defect, in the harder direction, less the clean wall's barrier, and span 25% of the largest value.", "as_the_wall_passes": {"states": ["defect deep in A", "wall 4.6 Å below the defect", "top of band 1", "wall 0.9 Å below the defect", "top of band 2", "wall 2.7 Å above the defect", "top of band 3", "wall 6.3 Å above the defect", "defect deep in B"], "energies_eV": {"r²SCAN+rVV10": [0.0, -0.004, 0.231, -0.006, 0.263, -0.006, 0.243, 0.0, -0.001], "r²SCAN": [0.0, -0.003, 0.247, -0.007, 0.276, -0.008, 0.259, 0.0, -0.001], "PBEsol": [0.0, -0.003, 0.243, -0.005, 0.27, -0.006, 0.253, 0.0, 0.0], "LDA": [0.0, -0.004, 0.244, -0.006, 0.273, -0.006, 0.255, 0.001, 0.0], "HSE06": [0.0, -0.001, 0.27, -0.005, 0.294, -0.007, 0.28, -0.002, -0.002]}}, "in_r²SCAN+rVV10": {"clean_wall_energy_mJ_per_m2": 163, "single_domain": {"lattice_Å": {"a": 5.251, "b": 5.039, "c": 5.063}, "change_of_polarisation_as_the_wall_passes_by_Berry_phases_µC_per_cm2": 134.4}, "deep_in_A": {"Hf in place of Zr": {"distances_to_the_nearest_counter_ions_Å": [2.03, 2.11, 2.14, 2.14, 2.15, 2.22, 2.23, 3.27], "Bader_charge": 2.73}, "furthest_move_of_a_host_atom": "O, by 0.02 Å"}, "deep_in_B": {"Hf in place of Zr": {"distances_to_the_nearest_counter_ions_Å": [2.03, 2.11, 2.14, 2.14, 2.15, 2.22, 2.23, 3.27], "Bader_charge": 2.73}, "furthest_move_of_a_host_atom": "O, by 0.02 Å"}, "at_the_lowest_of_the_wall's_places": {"Hf in place of Zr": {"distances_to_the_nearest_counter_ions_Å": [2.02, 2.11, 2.11, 2.15, 2.2, 2.2, 2.22, 3.3], "Bader_charge": 2.73}, "furthest_move_of_a_host_atom": "O, by 0.02 Å"}}, "from_the_last_filled_level_to_the_first_empty_one_on_the_k-mesh_deep_in_A_deep_in_B_and_at_the_lowest_place_eV": {"r²SCAN+rVV10": [4.6, 4.6, 4.61], "HSE06": [5.72, 5.72, 5.72], "with_the_walls_and_no_defect": {"r²SCAN+rVV10": 4.6, "HSE06": 5.71}}, "structure_in_r²SCAN+rVV10": {"about": "The atoms within 3.9 Å of the defect at the lowest of the wall's places, in Å from it.", "atoms": ["Hf 0.000 0.000 0.000", "O -0.488 -0.626 1.855", "O 1.216 1.701 0.264", "O -0.641 -1.941 -0.542", "O -1.275 0.197 -1.716", "O 1.927 -0.996 0.370", "O 1.263 0.065 -1.805", "O -1.324 1.720 0.459", "O -3.124 -1.001 0.369", "Hf -2.526 -1.645 -1.547", "Hf 2.533 -1.646 -1.550", "Hf 2.516 1.861 -1.416", "Hf -2.543 1.859 -1.417", "O -0.704 2.892 -1.762", "Zr -0.008 -0.267 -3.478", "Zr -0.037 3.504 0.157", "O 0.349 1.897 2.950", "O 2.234 0.300 2.811", "Hf -2.455 -1.621 2.186", "Zr 0.146 0.032 3.737", "Hf 2.602 -1.623 2.186", "Zr -0.036 -3.768 0.157", "Hf 2.402 2.175 2.062"]}, "notes_on_the_results": {"doubts": ["The clean barrier in this cell is 20% above that of the same wall in its narrowest cell, for equal areas."]}, "run_times": ["r²SCAN+rVV10 relaxation of the unit cell in our DFT code, with starts or steps proposed by the learned potential PET-MAD, and its Berry phases (12 atoms): 55 s on 8 vCPUs (AMD EPYC).", "r²SCAN+rVV10 relaxations and elastic bands of a clean wall in our DFT code, with starts or steps proposed by the learned potential PET-MAD and a rough term for long-range fields (108 atoms): 1,569 s on 16 vCPUs (AMD EPYC).", "r²SCAN+rVV10 single points in our DFT code, with a search for lower electronic states, 3 runs (108 to 216 atoms): 423 to 5,478 s each on 16 vCPUs (AMD EPYC, Intel Xeon).", "r²SCAN+rVV10 relaxations and elastic bands of the clean wall in the defect's cell, in our DFT code, with starts or steps proposed by the learned potential PET-MAD (216 atoms): 3,221 s on 32 vCPUs (AMD EPYC).", "r²SCAN+rVV10 relaxations of the defect with the wall at one place, in our DFT code, with starts or steps proposed by the learned potential PET-MAD, 6 runs (216 atoms): 234 to 967 s each on 16 vCPUs (AMD EPYC, Intel Xeon).", "r²SCAN+rVV10 relaxations in our DFT code, where the defect's forms at the wall's places differed, from each other's: 15 s on 16 vCPUs (Intel Xeon).", "a search by the learned potential PET-MAD for forms of the defect with one anion moved far, and r²SCAN+rVV10 relaxations in our DFT code of any low ones, 6 runs: 90 to 240 s each on 16 vCPUs (AMD EPYC, Intel Xeon).", "r²SCAN+rVV10 elastic bands of one step of the wall, in our DFT code, with starts or steps proposed by the learned potential PET-MAD, 3 runs (216 atoms): 1,331 to 3,691 s each on 16 vCPUs (AMD EPYC, Intel Xeon).", "r²SCAN relaxation of the unit cell in our DFT code, with starts or steps proposed by the learned potential PET-MAD, and its Berry phases (12 atoms): 61 s on 8 vCPUs (AMD EPYC).", "r²SCAN single points in our DFT code, with a search for lower electronic states, 2 runs (216 atoms): 948 to 3,437 s each on 16 vCPUs (AMD EPYC, Intel Xeon).", "PBEsol relaxation of the unit cell in our DFT code, with starts or steps proposed by the learned potential PET-MAD, and its Berry phases (12 atoms): 62 s on 8 vCPUs (AMD EPYC).", "PBEsol single points in our DFT code, with a search for lower electronic states, 2 runs (216 atoms): 618 to 627 s each on 16 vCPUs (AMD EPYC).", "LDA relaxation of the unit cell in our DFT code, with starts or steps proposed by the learned potential PET-MAD, and its Berry phases (12 atoms): 55 s on 8 vCPUs (AMD EPYC).", "LDA single points in our DFT code, with a search for lower electronic states, 2 runs (216 atoms): 319 to 620 s each on 16 vCPUs (AMD EPYC, Intel Xeon).", "HSE06 relaxation of the unit cell in our DFT code, with starts or steps proposed by the learned potential PET-MAD (12 atoms): 60 s on 8 vCPUs (AMD EPYC).", "HSE06 single points in our DFT code, with a search for lower electronic states (216 atoms): 140 s on one H100.", "HSE06 single points in our DFT code, with a search for lower electronic states (216 atoms): 7,187 s on 32 vCPUs (AMD EPYC)."]}